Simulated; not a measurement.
{"material": "amorphous Si₄₃Al₃₀Y₂₇ oxynitride with 15% N", "family": "silicate, aluminate and oxynitride glasses", "design": {"Al": 30, "Mg": 0, "Sr": 0, "La": 0, "Y": 27, "Sc": 0, "Ta": 0, "Ti": 0, "nitrogen": 15}, "nominal_atomic_percent": {"Si": 16.57, "Al": 11.56, "Y": 10.4, "O": 52.25, "N": 9.22}, "method": "A learned potential (a NEP fitted to r²SCAN) cooled 16 melts of about 401 atoms from 3729 K at 7 K/ps in LAMMPS. Anions were kept from pairing in the melts, and any percentage of N in the name is of the anions. The densities and neighbours are the potential's, at 300 K, over the 16 that stayed amorphous. The mean coordination counts the anions around a cation, which lie within 2.4 Å of Al, 2.1 Å of Si and 3 Å of Y, or 0.1 Å more for nitrogen. The neighbours are counted in the same way. The rest are means over small cells, which the potential quenched faster. r²SCAN in the DFT code relaxed the atoms without spin, in a cell whose volume the potential had set, and HSE06 was run on the result. A gap lies between a cell's highest filled and lowest empty levels at Γ, so tail and defect states count. The formation energy is from the elements' crystals and O₂ and N₂ molecules, with no correction. The quench is many orders of magnitude faster than any real melt's, and the glass has no hydrogen or pores, so a deposited film may be denser or lighter. This composition may crystallise, unmix or lose nitrogen when it is really melted.", "check_against_measurements": {"summary": "This method's density was compared with 56 measurements on bulk silicate, aluminate and oxynitride glasses, of which 23 were new after the potential's last refit. It was 4% low on average and 11% low at worst, in the only glass with Ta, and a change between two glasses was off by 3.7% (root mean square). Only one glass had Ti, and every one with nitrogen also had Mg, Sr, Sc, Y or La. The number density is the same quantity over the known mean mass, so it has the same errors. No deposited film was compared, and nor was any gap, formation energy or coordination number.", "properties": {"density": {"bar": "met", "least_change_taken_as_resolved": "8%"}, "number density": {"bar": "met", "least_change_taken_as_resolved": "8%"}}}, "density_g_per_cm3": {"mean": 3.436, "standard_error": 0.011}, "atoms_per_nm3": {"mean": 77.565, "standard_error": 0.26}, "mean_coordination": {"mean": 4.78, "standard_error": 0.008}, "formation_energy_ev_per_atom": {"mean": -2.919, "standard_error": 0.004}, "r2scan_gap_ev": {"mean": 3.812, "standard_error": 0.137}, "hse06_gap_ev": {"mean": 4.749, "standard_error": 0.139}, "each_glass_density_g_per_cm3": [3.477, 3.399, 3.46, 3.46, 3.461, 3.425, 3.523, 3.441, 3.394, 3.464, 3.468, 3.406, 3.363, 3.451, 3.349, 3.429], "neighbours": {"Al": {"O": {"number": 3.604, "distance_angstrom": 1.804}, "N": {"number": 0.629, "distance_angstrom": 1.888}}, "Si": {"O": {"number": 2.966, "distance_angstrom": 1.644}, "N": {"number": 1.038, "distance_angstrom": 1.716}}, "Y": {"O": {"number": 5.918, "distance_angstrom": 2.384}, "N": {"number": 0.704, "distance_angstrom": 2.513}}}, "small_cells": {"asked": 6, "relaxed": 6, "with_hse06": 6, "whose_relaxation_ended_early": 0, "with_crystalline_order": 0}, "run_times": ["a learned potential's quench at 7 K/ps in LAMMPS, 4 melts to a run, 4 runs (400 to 402 atoms): 3,438 to 3,608 s each on 4 vCPUs (AMD EPYC).", "a learned potential's quench of 6 small cells in LAMMPS (78 atoms): 259 s on 4 vCPUs (AMD EPYC).", "r²SCAN relaxation, 6 runs (78 to 80 atoms): 20 to 69 s each on 16 vCPUs (AMD EPYC, Intel Xeon).", "r²SCAN single point, 6 runs (78 to 80 atoms): 6 to 15 s each on 16 vCPUs (AMD EPYC, Intel Xeon).", "HSE06 single point, 6 runs (78 to 80 atoms): 12 to 22 s each on 16 vCPUs (AMD EPYC, Intel Xeon)."]}